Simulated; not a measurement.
{"property": "capture of carriers at a defect's level", "host": "α-Al₂O₃", "formula": "Al2O3", "space_group": "R-3c", "defect": "N on a site of O next to Si on a site of Al", "symbol": "N_O–Si_Al", "level": "(+1/0)", "series": ["Capture at the levels of N_O–Si_Al in α-Al₂O₃", "Capture at the (+1/0) level of N_O in α-Al₂O₃, alone and with a neighbouring defect", "Capture at the (+1/0) level of Si_Al in α-Al₂O₃, alone and with a neighbouring defect"], "method": "Every value is calculated by DFT, and not measured, in our plane-wave PAW DFT code. Each is under its method's name: the screened hybrid HSE06; DD-r²SCAN, which is r²SCAN with a share of 1/ε∞ = 0.322 of unscreened exact exchange; the middle-range hybrid HISS; or plain r²SCAN, whose gap is too narrow. The cell has 190 sites, on r²SCAN's lattice, with one mean-value k-point and smooth cutoffs centred on 510 eV (HSE06 and HISS) and 540 eV (DD-r²SCAN and r²SCAN). Each charge's start came from a search of many sites, shapes and spins in r²SCAN and HSE06, on an earlier build. HSE06 relaxed those starts. To find two states that a downhill path joins, one charge's structure is then given the other charge and relaxed. Each method relaxed both states at those spins, and followed each along the line through the minima, with closed shells kept unpolarised. Lower electronic states were searched for at both minima's structures, and not at the other points. The points take a looser SCF tolerance than the default, which moved a test's energy by under 0.2 meV. Where the carrier leaves its orbital on the defect, the difference of the two curves is extended as a straight line. Levels have Kumagai and Oba's correction (Phys. Rev. B 89, 195205), and count from that method's own band edges. The ions beyond the cell are added, as a second vibration that a point charge displaces, to the relaxation energies, Huang–Rhys factors, light, barriers and cross-sections. Cross-sections follow Alkauskas, Yan and Van de Walle (Phys. Rev. B 90, 075202), on each method's anharmonic curves. All take HSE06's electron–phonon coupling with the bands within 26 meV of the edge, uncorrected for the cell's charge, and a point charge's Sommerfeld factor at HSE06's harmonic mean mass. That analysis is by our own code. There is no spin–orbit coupling, dispersion term, vibrational entropy or narrowing of the gap by vibrations.", "lab_check": {"result": "This kind missed most of the marks that were set before it was compared with measurements. Only its levels passed. The figures are HSE06's, mostly for Si, Ge and GaN, and no gate oxide or silicon nitride was checked.", "levels": "Passed in HSE06 and DD-r²SCAN, and missed in the other two. 55 of 57 were found, and missed by 0.13 eV on average (10% of the gap), and by up to 0.67. DD-r²SCAN's missed by 0.13, HISS's by 0.18 and r²SCAN's by 0.28. Differences within a host missed by 0.14 eV, which is 90% of their mean size, though those over 0.2 eV had the right sign in 93% of pairs. The only three in oxides (Ga₂O₃ and ZnO) were all about 0.4 eV too shallow (34 to 71% of their depth). HSE06's gaps of GaN and AlN are 8% too narrow, and the other hybrids' 5 to 16% too wide. Oxides' gaps may be further off.", "relaxation_energies": "Missed. 20 were too large by 0.17 eV on average (53% of the measured mean), as an offset and not a factor, and the other hybrids' were larger still. In GaN about 0.07 eV of that comes from how the measured ones are defined. Changes within a host were good to 28%, and those over 0.1 eV had the right sign in 96% of pairs. Ten phonon energies were 37% too low, largely as they leave out the ions beyond the cell.", "light": "Missed. All 16 energies were too low, by 0.45 eV on average (17%; DD-r²SCAN's missed by 12% and HISS's by 11%) and by up to 1.3 in ZnO, though changes over 0.2 eV within a host all had the right sign. Ten widths in GaN were within 11% on average, but their order was unreliable.", "cross_sections": "Missed badly. 30 of 44 got a value. The 16 that release under three times their relaxation energy were off by a median factor of 10, and by up to 10⁵. The other 14 were off by a median factor of about 6,000, and by up to 10¹⁰ or more, nearly all too low, as were all 7 at attractive centres.", "barriers": "Missed. The cross-sections' own had a value for only 11, which missed by 0.02 eV on average, or as much as their size. Of the 16 classical barriers on the curves, 8 were under 0.1 eV, and the rest were 0.12 to 2.3 eV. So a high barrier or a small cross-section here doesn't show that the real capture is slow."}, "known_error": "A random sample, of 69 levels of 25 defects, was repeated in HSE06 in a cell about twice as large, at one k-point. In gaps over 2 eV the levels moved by 0.3% of the gap on average, the relaxation energies by 1.5% of their mean and the barriers by 5% of theirs. In narrower gaps those were 1.3%, 7% and 27%, the last mostly in a few cases. Cross-sections typically moved under twofold, but at worst by over 10⁵ (in Ge). By the later, fuller set of those repeats, about one in nine distances between the minima, and one in seven Huang–Rhys factors, moved by 10% or more. Searching 26 crossings in all coordinates changed their barriers by about 20% of their mean, and lowered 5 by over 0.1 eV. In a small cell, VASP's HSE06 repeated 172 sums of the two relaxation energies to 0.3% of their mean in the wider gaps, and to 0.5% in the narrower. In one more it ended in another electronic state, and was 55% higher. A barrier that rests on an extended curve is rough. Searching 61 defects again, with three times the random moves, found a lower state at 7 of their 183 stable charges (4%).", "definitions": "Q is the mass-weighted distance along the straight line from the higher charge's minimum (x = 0) to the lower's (x = 1). A charge's relaxation energy is its energy at the other's structure above its own minimum. Its phonon energy is from the cell's curvature along Q about that minimum, and its Huang–Rhys factor counts the phonons in its relaxation. A barrier on the curves is the least classical energy at which the two states meet, with the carrier at its band's edge. Tunnelling or a crossing off the line can make a real activation energy far lower, and a repulsive centre's field adds to it. Marcus's is (released − λ)²/4λ, for the mean relaxation energy λ, where the two are within twofold. A capture is inverted if it releases more than the final charge's relaxation energy. Light's energies are vertical ones, between the level and that band's edge. They're given where they lie in the gap and both charges keep the carrier on the defect, and don't show that it glows. A width is at half height, for a Gaussian. It takes one vibration along the line for all those in the cell, and so is narrower than they would give wherever soft and stiff ones both take part. A cross-section is for direct capture by many phonons alone, into one final structure, and is the coefficient over √(3kT/m), with the density-of-states mass. It leaves out capture through excited or hydrogen-like states, other vibrations, Auger capture and light, so a real one can be far larger. The carrier is taken to be in its band, though many oxides trap holes by themselves. A host's atom between the sites, with an empty site beside it, has sometimes just swung aside by about 1 Å, with its bonds whole. A small v is a vacancy.", "band_gap_eV": {"HSE06": 8.11, "DD-r²SCAN": 10.15, "HISS": 9.45, "r²SCAN": 7.15}, "level_above_valence_band_eV": {"HSE06": 2.25, "DD-r²SCAN": 3.44, "HISS": 2.93, "r²SCAN": 1.52}, "distance_between_the_minima_u½Å": {"HSE06": 1.53, "DD-r²SCAN": 1.6, "HISS": 1.59, "r²SCAN": 1.5}, "longest_move_of_an_atom_Å": {"HSE06": 0.15, "DD-r²SCAN": 0.16, "HISS": 0.15, "r²SCAN": 0.15}, "part_of_each_relaxation_energy_from_ions_beyond_the_cell_eV": 0.39, "states": [{"charge": 1, "net_spin_μB": 1, "structure_in_HSE06": "One Si lies on a 6-fold site of Al, with 5 O at 1.77 to 1.91 Å and 1 N at 1.80 Å. One N lies on a 4-fold site of O, with 1 Si at 1.80 Å and 3 Al at 1.93 to 2.16 Å. Those two atoms are 1.80 Å apart.", "relaxation_energy_eV": {"HSE06": 1.53, "DD-r²SCAN": 1.67, "HISS": 1.68, "r²SCAN": 1.4}, "phonon_energy_meV": {"HSE06": 63, "DD-r²SCAN": 64, "HISS": 65, "r²SCAN": 63}, "Huang_Rhys_factor": {"HSE06": 21.0, "DD-r²SCAN": 24.0, "HISS": 24.0, "r²SCAN": 20.0}}, {"charge": 0, "net_spin_μB": 0, "structure_in_HSE06": "One Si lies on a 6-fold site of Al, with 1 N at 1.72 Å and 5 O at 1.79 to 1.96 Å. One N lies on a 4-fold site of O, with 1 Si at 1.72 Å and 3 Al at 1.86 to 1.96 Å. Those two atoms are 1.72 Å apart.", "relaxation_energy_eV": {"HSE06": 1.59, "DD-r²SCAN": 1.69, "HISS": 1.7, "r²SCAN": 1.53}, "phonon_energy_meV": {"HSE06": 67, "DD-r²SCAN": 67, "HISS": 68, "r²SCAN": 67}, "Huang_Rhys_factor": {"HSE06": 21.0, "DD-r²SCAN": 23.0, "HISS": 23.0, "r²SCAN": 21.0}}], "electron_capture": {"reaction": "N_O–Si_Al(+1) + e⁻ → N_O–Si_Al(0)", "centre": "attractive", "energy_released_eV": {"HSE06": 5.87, "DD-r²SCAN": 6.71, "HISS": 6.51, "r²SCAN": 5.63}, "barrier_on_the_curves_eV": {"HSE06": "over 2.5", "DD-r²SCAN": "over 2.5", "HISS": "over 2.5", "r²SCAN": "over 2.5"}, "Marcus's_barrier_eV": {"HSE06": "over 2.5", "DD-r²SCAN": "over 2.5", "HISS": "over 2.5", "r²SCAN": "over 2.5"}, "emitted_light_eV": {"HSE06": 4.28, "DD-r²SCAN": 5.02, "HISS": 4.81, "r²SCAN": 4.09}, "its_width_at_0_K_eV": {"HSE06": 0.81, "DD-r²SCAN": 0.83, "HISS": 0.83, "r²SCAN": 0.8}, "absorbed_light_that_frees_the_carrier_eV": {"HSE06": 7.39, "DD-r²SCAN": 8.39, "HISS": 8.19, "r²SCAN": 7.03}, "doubts_on_the_cross_section": "In HSE06 the capture releases over three times its relaxation energy, where one vibration gives far too little, and other routes usually take over. The coupling along the line is very weak, as it is where symmetry forbids it, so other vibrations, or a band just past the edge, may carry the capture. An attractive centre often captures much faster through its hydrogen-like states.", "direct_multiphonon_cross_section_at_300_K_cm²": {"HSE06": "under 1e-24", "DD-r²SCAN": "under 1e-24", "HISS": "under 1e-24", "r²SCAN": "under 1e-24"}, "in_HSE06": {"coupling_eV_per_u½Å": 0.0011, "coupling_taken_at": "N_O–Si_Al(0)", "Sommerfeld_factor_at_300_K": 10.0}}, "hole_capture": {"reaction": "N_O–Si_Al(0) + h⁺ → N_O–Si_Al(+1)", "centre": "neutral", "energy_released_eV": {"HSE06": 2.25, "DD-r²SCAN": 3.44, "HISS": 2.93, "r²SCAN": 1.52}, "barrier_rests_on_an_extended_curve_in": "r²SCAN", "barrier_on_the_curves_eV": {"r²SCAN": 0.0}, "Marcus's_barrier_eV": {"HSE06": 0.08, "DD-r²SCAN": 0.46, "HISS": 0.23, "r²SCAN": 0.0}, "emitted_light_eV": {"HSE06": 0.72, "DD-r²SCAN": 1.76, "HISS": 1.25, "r²SCAN": 0.12}, "its_width_at_0_K_eV": {"DD-r²SCAN": 0.83, "HISS": 0.83}, "absorbed_light_that_frees_the_carrier_eV": {"HSE06": 3.84, "DD-r²SCAN": 5.13, "HISS": 4.64, "r²SCAN": 3.06}, "direct_multiphonon_cross_section_at_300_K_cm²": {"HSE06": 5.8e-17, "DD-r²SCAN": 6.6e-20, "HISS": 3.8e-18, "r²SCAN": 3.3e-16}, "its_range_among_the_hybrids_in_decades": 2.9, "in_HSE06": {"coupling_eV_per_u½Å": 0.008, "coupling_taken_at": "N_O–Si_Al(+1)", "Sommerfeld_factor_at_300_K": 1.0, "coefficient_at_300_K_cm³_per_s": 4.7e-10, "cross_section_cm²": {"150 K": 7.2e-17, "450 K": 5.9e-17}, "its_activation_energy_near_300_K_eV": 0.0}}, "agreement_between_methods": {"the_level_lies": {"in the gap's lower half": "HSE06, DD-r²SCAN, HISS and r²SCAN"}, "the_lower_barrier_on_the_curves_is": {"the hole's": "HSE06, DD-r²SCAN, HISS and r²SCAN"}, "the_electron's_capture_is": {"inverted": "HSE06, DD-r²SCAN, HISS and r²SCAN"}, "the_hole's_capture_is": {"inverted": "HSE06, DD-r²SCAN, HISS and r²SCAN"}, "range_of_λ_among_the_hybrids_as_percent_of_its_mean": 8}, "atoms_in_HSE06": {"orbital_that_takes_the_carrier": "By Löwdin's projections at x = 0.5 and one k-point, which can make like atoms differ, it has 72% on N1 (mostly p), and 1% on the half of the atoms that is furthest from the defect.", "bonds_and_near_distances_that_change_most_Å_from_+1_to_0": ["Al3–N1 2.165 → 1.959", "O3–Si1 1.829 → 1.964", "Al2–N1 2.028 → 1.928", "O6–Al4 2.033 → 1.935", "Al1–O7 1.933 → 2.019", "Al3–O8 1.821 → 1.899"], "columns": "atom | place at x = 0, in Å from the defect's middle | move to x = 1, in Å | moments at x = 0 and 1, in μB | Bader charges likewise", "nearest_atoms": ["Si1 | -0.79 -0.03 0.42 | 0.11 0.03 -0.10 | 0.03 0.00 | 3.28 3.25", "N1 | 0.79 0.03 -0.42 | 0.05 0.07 -0.04 | 0.70 0.00 | -1.71 -2.40", "O1 | -1.60 1.28 -0.43 | -0.02 0.02 -0.01 | 0.02 0.00 | -1.70 -1.72", "O2 | -1.48 -1.42 -0.43 | 0.02 0.01 -0.02 | 0.00 0.00 | -1.71 -1.71", "O3 | -2.17 -0.02 1.63 | 0.01 0.00 -0.01 | 0.00 0.00 | -1.71 -1.71", "O4 | -0.05 -1.24 1.63 | 0.01 -0.01 0.02 | 0.03 0.00 | -1.70 -1.71", "O5 | -0.06 1.22 1.66 | 0.00 0.01 0.00 | 0.00 0.00 | -1.71 -1.72", "Al1 | 1.63 -1.43 -1.38 | -0.01 0.07 0.07 | 0.03 0.00 | 2.58 2.57", "Al2 | 1.62 1.40 0.82 | 0.01 -0.07 -0.02 | 0.03 0.00 | 2.58 2.58", "Al3 | 1.70 1.39 -1.85 | -0.09 -0.06 0.05 | 0.03 0.00 | 2.58 2.58", "O6 | 0.01 1.44 -2.62 | -0.04 0.05 -0.07 | 0.04 0.00 | -1.71 -1.73", "O7 | 2.37 -2.66 -2.67 | -0.01 0.00 0.01 | 0.00 0.00 | -1.73 -1.72", "O8 | 2.58 2.75 -2.68 | -0.02 -0.03 0.01 | 0.00 0.00 | -1.73 -1.72", "Al4 | -0.74 2.74 -3.99 | 0.00 -0.01 0.00 | 0.00 0.00 | 2.59 2.59"]}, "curves_in_HSE06": {"columns": "x | Q in u½Å | the cell's energy in eV above its own minimum, of N_O–Si_Al(+1) | of N_O–Si_Al(0). Brackets mark a point that the curve leaves out, as one charge's electrons are changing their state there or before it, and a dash one that wasn't obtained.", "points": ["-1.51 | -2.32 | 2.604 | 7.120", "-1.11 | -1.70 | 1.402 | 5.091", "-0.73 | -1.12 | 0.600 | 3.456", "-0.35 | -0.54 | 0.140 | 2.146", "0.00 | 0.00 | 0.000 | 1.193", "0.25 | 0.38 | 0.071 | 0.680", "0.50 | 0.77 | 0.284 | 0.306", "0.75 | 1.15 | 0.638 | 0.078", "1.00 | 1.53 | 1.132 | 0.000", "1.34 | 2.05 | 1.999 | 0.147", "1.68 | 2.57 | (2.913) | 0.611", "2.01 | 3.09 | – | 1.413", "2.36 | 3.61 | – | 2.618"]}, "host_crystal": {"primitive_cell_Å": ["-4.7596 0.0000 0.0000", "2.3798 -4.1219 0.0000", "-2.3798 1.3740 4.3321"], "supercell_matrix": [[-2, -3, -1], [0, 2, -1], [3, 0, -1]], "nearest_image_Å": 12.7, "means_over_directions_in_r²SCAN": {"optical_permittivity": 3.1, "static_permittivity": 10.1, "mean_longitudinal_optical_phonon_meV": 108}, "masses_of_one_band_and_valley_in_HSE06": {"electron": {"density_of_states": 0.38, "harmonic_mean": 0.38}, "hole": {"density_of_states": 2.1, "harmonic_mean": 0.9}}}, "run_times": ["HSE06 relaxation and search for lower electronic states in our DFT code, 3 runs (190 atoms): 21 to 26 s each on one H100.", "HSE06 in our DFT code: both charges' relaxations, the points of both curves, and the searches for lower electronic states (190 atoms): 135 s on one H100.", "HSE06 relaxation of the perfect supercell, and band edges in the primitive cell, in our DFT code (190 atoms): 22 s on one H200.", "HSE06 electron–phonon couplings with the band edges in our DFT code (190 atoms): 110 s on one H100.", "DD-r²SCAN in our DFT code: both charges' relaxations, the points of both curves, and the searches for lower electronic states (190 atoms): 220 s on one H100.", "DD-r²SCAN relaxation of the perfect supercell, and band edges in the primitive cell, in our DFT code (190 atoms): 14 s on one H200.", "HISS in our DFT code: both charges' relaxations, the points of both curves, and the searches for lower electronic states (190 atoms): 213 s on one H100.", "HISS relaxation of the perfect supercell, and band edges in the primitive cell, in our DFT code (190 atoms): 28 s on one H200.", "r²SCAN in our DFT code: both charges' relaxations, the points of both curves, and the searches for lower electronic states (190 atoms): 702 s on 32 vCPUs (AMD EPYC 9755).", "r²SCAN relaxation of the perfect supercell, and band edges in the primitive cell, in our DFT code (190 atoms): 12 s on 32 vCPUs (AMD EPYC)."]}